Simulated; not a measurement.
{"formula": "C4H16B2N2", "space_group": "P-1", "property": "band gap", "method": {"name": "HSE06, without phonons or spin–orbit coupling, but for the values that name the coupling", "program": "dft", "known_error": "In our tests on crystals of molecules or rare-gas atoms, HSE06's gap was 2 to 4.6 eV narrower than our G₀W₀'s and 3.8 narrower than one measured band gap, though 0.3 above one edge of absorption."}, "notes": ["HSE06's band edges were sought on its k-mesh, at points where the ground state's bands lie at or near their edges, and where its own levels pointed to a narrower gap. So a place that symmetry doesn't fix is usually taken from those bands, and is only rough.", "Coordinates of k are in the reciprocal axes of the conventional cell."], "structure": {"cell": {"a": 5.623, "b": 5.838, "c": 6.137, "alpha": 80.11, "beta": 81.91, "gamma": 66.43}, "sites": [["C", "2i", 0.1759, 0.1672, 0.1723], ["C", "2i", 0.2856, 0.6707, 0.7304], ["H", "2i", 0.1637, 0.7107, 0.316], ["H", "2i", 0.1425, 0.1387, 0.0095], ["H", "2i", 0.2261, 0.1517, 0.6002], ["H", "2i", 0.1776, 0.3552, 0.1622], ["H", "2i", 0.2905, 0.4804, 0.738], ["H", "2i", 0.3171, 0.6991, 0.894], ["H", "2i", 0.3635, 0.0276, 0.2214], ["H", "2i", 0.44, 0.6922, 0.6111], ["B", "2i", 0.0192, 0.1381, 0.5889], ["N", "2i", 0.0318, 0.8572, 0.662]], "relaxed_in": "r²SCAN+rVV10", "starting_structure": "a measured one from the Crystallography Open Database"}, "values": {"band_gap_eV": 6.87, "gap_type": "indirect", "valence_top_at": "Γ", "conduction_bottom_at": "near k = (−0.19, 0.44, 0.45)", "least_direct_gap_eV": 7.26, "least_direct_gap_at": "Γ", "band_gap_with_spin_orbit_eV": 6.87}, "ground_state": {"method": "r²SCAN+rVV10", "program": "dft", "energy_above_hull_meV_per_atom": 228, "band_gap_eV": 5.84, "magnetic_order": "none"}, "notes_on_the_results": {"notes": ["Spin–orbit coupling doesn't change the gap in r²SCAN on this structure, and so is taken not to change HSE06's.", "The remaining notes are on the crystal's structure and ground state.", "Its volume ends 8% smaller than in the measured structure from which it began. The calculation leaves out thermal and zero-point expansion."]}, "run_times": {"this_property": ["HSE06 single point with band energies (24 atoms, 36 k-points, bands at 5 k-points): 11 s on 16 vCPUs (AMD EPYC).", "r²SCAN single point (24 atoms, 60 k-points): 7 s on 4 vCPUs (AMD EPYC).", "r²SCAN single point (24 atoms, 216 k-points): 10 s on 16 vCPUs (AMD EPYC).", "r²SCAN single point with band energies, 3 runs (24 atoms, 60 k-points): from 3 s (bands at 38 k-points) to 8 s (bands at 203 k-points) on 16 vCPUs (AMD EPYC), summing to 16 s.", "r²SCAN+SOC single point with band energies (24 atoms, 60 k-points, with a search for the band edges over many further k-points): 10 s on 16 vCPUs (AMD EPYC).", "Together these used 13 vCPU-minutes.", "Of these, the runs added for a study of the band edges with spin–orbit coupling (methods run: r²SCAN, r²SCAN+SOC) used 10 vCPU-minutes.", "A calculation may also rest on runs that weren't added for it."]}}